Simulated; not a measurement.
{"formula": "La2SiO5", "space_group": "P2_1/c", "property": "vacancy", "of": {"defect": "Si vacancy", "charge": 0}, "method": {"name": "r²SCAN supercell, relaxed in a fixed cell", "program": "dft", "known_error": "In 25 pure metals the vacancy's energy was 0.3 eV from the measured one on average and up to 1.1 eV off, and five vacancies other than O's in compounds with a gap were 0.2 to 1.1 eV too low; no alloy or metallic compound was checked, and of magnetic compounds only two oxides, whose O vacancies were 0.3 and 0.9 eV too high."}, "notes": ["It is in a supercell of 96 atoms that repeats every 10.3 Å.", "In the compound the chemical potential of Si is at most its element's, and wherever it is lower, the vacancy costs less by as much.", "Only the neutral defect was calculated, though in a crystal with a gap a charged one may cost less.", "The remaining notes are on the crystal's structure and ground state.", "The gap in r²SCAN is typically 20 to 30% too narrow, by our tests."], "caution": "Some of these results are doubtful; see the notes after them.", "values": {"formation_energy_with_its_atom_put_in_its_element_eV": 12.13, "element_as": "Si (space group Fd-3m)", "change_of_net_moment_muB": 0.0}, "structure": {"cell": {"a": 9.307, "b": 7.591, "c": 7.023, "beta": 108.86}, "sites": [["La", "4e", 0.0106, 0.125, 0.233], ["La", "4e", 0.3895, 0.1566, 0.0947], ["Si", "4e", 0.299, 0.5755, 0.0421], ["O", "4e", 0.112, 0.1269, 0.9531], ["O", "4e", 0.1207, 0.6313, 0.9944], ["O", "4e", 0.2916, 0.0725, 0.3674], ["O", "4e", 0.3656, 0.0372, 0.7515], ["O", "4e", 0.4087, 0.7412, 0.0529]], "relaxed_in": "r²SCAN", "starting_structure": "a calculated one from the Materials Project"}, "ground_state": {"method": "r²SCAN", "program": "dft", "energy_above_hull_meV_per_atom": 0, "magnetic_order": "none"}, "notes_on_the_results": {"notes": ["With no atom moved, it would take 17.77 eV in a run without spin, and perhaps far less with spin.", "Relaxing moves the nearest atoms: 4 O by between 0.36 Å inwards and 0.40 Å outwards. That counts only the distance from the site, and the whole move is up to 2.02 Å. The distances that shorten by 0.4 Å or more, to under 3.6 Å, are 1 La–O from 4.70 to 2.75 Å, 2 O–O from 2.67 to 1.45 Å, 1 La–O from 4.91 to 3.56 Å, 1 O–Si from 4.13 to 3.27 Å, 1 O–O from 3.51 to 2.73 Å, 1 O–O from 4.81 to 3.41 Å and 1 more, which may include new bonds.", "The crystal's gap in r²SCAN is 5.10 eV, and the vacancy leaves 2.0 electrons in it, about 0.7 eV above the valence band, and 2.0 empty states in it, about 4.0 eV above the valence band. Further empty levels lie down to about 0.1 eV under the conduction band.", "A learned potential (PET-OMat) gave DFT its first guess. It also pushed the atoms around this vacancy to look for other minima, and the lowest that it reached in that way led DFT to a higher form. Six further starting structures for DFT had a new bond or two between the vacancy's anions. One of those gave the lowest form. Also relaxed: the same site from a starting structure with bonded anions, 0.50 eV higher (its largest move is O's 3.30 Å, its shortest new contact is O–O at 1.44 Å and its highest filled level lies about 0.9 eV above the valence band); the same site from a pushed guess, 0.54 eV higher (its largest move is O's 1.25 Å, its shortest new contact is O–O at 1.42 Å and its highest filled level lies about 1.2 eV above the valence band); the same site from the undistorted crystal, 0.91 eV higher (its largest move is O's 1.52 Å, its shortest new contact is O–O at 1.47 Å and its highest filled level lies about 0.9 eV above the valence band); the same site from a starting structure with bonded anions, 1.00 eV higher; the same site from a starting structure with bonded anions, 1.18 eV higher.", "The remaining notes are on the crystal's structure and ground state.", "Learned potentials relaxed some other structures of this formula and put them higher, and DFT didn't calculate them, so one may still be lower."]}, "run_times": {"this_property": ["The learned potential PET-OMat, relaxations of a supercell with a vacancy (95 atoms, 1 defect position): 2.0 min on 16 vCPUs (AMD EPYC).", "r²SCAN relaxation in a fixed cell, 9 runs (8 k-points): from 63 s (96 atoms, 5 steps) to 4.1 min (95 atoms, 21 steps) on 16 vCPUs (AMD EPYC), summing to 25 min.", "r²SCAN single point, 19 runs: from 11 s (32 atoms, 36 k-points) to 88 s (95 atoms, 8 k-points, spin-polarised) on 16 vCPUs (AMD EPYC), summing to 21 min.", "r²SCAN single point (32 atoms, 24 k-points): 22 s on 4 vCPUs (AMD EPYC).", "Together these used 13 vCPU-hours.", "Its runs, timed or not, include those on the perfect crystal, but not any shared ones behind its element's energy."]}}